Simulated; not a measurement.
{"formula": "ZrCo2Si2", "space_group": "I4/mmm", "property": "surface energy and work function", "of": {"face": "(0 0 1)", "terminations": ["Zr, with Si at 1.18 Å beneath it as cut", "Si, with 2 Co at 1.22 Å beneath it as cut"]}, "method": {"name": "r²SCAN on a slab", "program": "dft", "known_error": "In our r²SCAN tests, work functions were 0.2 eV too low on average and up to 0.7 (37 faces of 16 crystals), and five elements' mean surface energies within 21% of measurement; compounds' are untested."}, "notes": ["The slab has no spin, so any moment that Co would take up at the face is left out.", "The surface stress is rough: in our test on one face of a metal, it went from 0.8 to 1.9 N/m with the mesh and the thickness.", "The cut breaks 28.9 Zr–Co (3.04 Å), 28.9 Zr–Si (2.88 Å) and 7.2 Si–Si (2.36 Å) bonds per nm², for the two new faces together.", "The slab's two sides differ, so its energy and stress are their means, and any pair of numbers is in the order of the terminations.", "The slab is bare and stoichiometric. A learned potential (PET-OMat) chose its cut and starting positions, from which r²SCAN relaxed it, with its middle held. A reconstruction may have been missed, and no other thickness was tried."], "values": {"mean_surface_energy_J_per_m2": 2.35, "work_function_eV": [2.87, 4.56], "mean_tensile_surface_stress_averaged_over_directions_N_per_m": -0.6, "outer_atoms_move_out_from_slab_middle_A": [{"Zr": -0.38}, {"Si": -0.11}]}, "structure": {"cell": {"a": 3.72, "c": 9.598}, "sites": [["Zr", "2a", 0, 0, 0], ["Co", "4d", 0, 0.5, 0.25], ["Si", "4e", 0, 0, 0.3772]], "relaxed_in": "r²SCAN", "starting_structure": "a calculated one from the Materials Project", "slab": {"atoms": 15, "thickness_A": 14.4, "surface_cell": {"a": 3.72, "b": 3.72, "gamma": 90.0}}}, "ground_state": {"method": "r²SCAN", "program": "dft", "energy_above_hull_meV_per_atom": 0, "magnetic_order": "none"}, "notes_on_the_results": {"notes": ["Another cut of this face gives 2.18 J/m²."]}, "run_times": {"this_property": ["The learned potential PET-OMat, first guess at the structure, which DFT may not use (5 atoms): 10 s on 4 vCPUs (AMD EPYC).", "The learned potential PET-OMat, screening and relaxations of candidate slabs, 3 runs (at most 112 atoms): from 34 s (1 face) to 94 s (13 faces) on 16 vCPUs, summing to 2.9 min.", "r²SCAN relaxation in a fixed cell, 5 runs (cell with vacuum): from 14 s (15 atoms, 100 k-points, 5 steps) to 80 s (50 atoms, 40 k-points, 5 steps) on 16 vCPUs (AMD EPYC), summing to 4.1 min.", "r²SCAN single point, 4 runs: from 26 s (15 atoms, 225 k-points, cell with vacuum) to 91 s (5 atoms, 3,240 k-points) on 4 vCPUs (AMD EPYC), summing to 3.1 min.", "r²SCAN single point, 6 runs: from 19 s (10 atoms, 1,710 k-points) to 90 s (50 atoms, 90 k-points, cell with vacuum) on 16 vCPUs (AMD EPYC), summing to 5.3 min.", "Together these used 3.5 vCPU-hours.", "These runs were for 5 cuts of its faces together."]}}